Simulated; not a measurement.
{"series": "The Cs–Hg system: Hall coefficients", "what_changes": "the structure, and the share of Hg where the formulas differ", "about": "These values are gathered from the members' own records, and the series may have further members that aren't given here. A pair of members is compared in the methods that have both. The methods disagree on it if two put it in opposite orders, each by more than any stated margin, and it's otherwise too close to tell if one is within that margin. Signs are counted likewise. A percentage is null where the mean size is within the margin. Agreement between methods doesn't show that they're right.", "quantities": [{"quantity": "the mean weak-field Hall coefficient at 295 K, for equal mean free paths, in 1e-10 m³/C", "methods_and_checks": ["Plane-wave PAW DFT, on perfect crystals at zero pressure, some of which may really be disordered, or stable only at another pressure or temperature. The main method is r²SCAN. Every method takes the main one's 0 K lattice. The transport is semiclassical, and the scattering isn't calculated: all states are assumed to have equal paths. The mean is a third of the Hall tensor's trace, and is negative for electrons. Our Hall coefficients missed their lab check, which was fixed beforehand for equal paths. In 15 nonmagnetic compounds at room temperature, two of them silicides and none an aluminide, the main method's differed from the measured ones by a median 59%, with one sign wrong, and 5 of 14 elements' signs were wrong too. For equal times the compounds' differed by 57%, with no sign wrong. With the phonons' own scattering they differed by 39%, with no sign wrong, in the 14 that gave a value. Most of the measurements are of films or were read off figures, and three doubtful ones were left out. Other studies of three of our worst misses, which we looked for only afterwards, differ from those used by up to tenfold and lie nearer to ours, so these figures may overstate our errors up to twofold."], "members": [{"member": "CsHg (P-1)", "note": "In HSE06 the program warned of a possible lower state, with a gap or unpaired spins, though true metals can get that warning too. None was searched for. The mean Hall coefficient's sign depends on the scattering: r²SCAN's for equal paths is the opposite of that for equal times, and so may be wrong. In r²SCAN its bands' parts of the mean Hall coefficient for equal paths nearly cancel, so unequal scattering could change even its sign.", "r²SCAN": 2.02, "PBEsol": 1.79, "LAK": 1.5, "HSE06": 3.19, "r²SCAN with spin–orbit coupling": 4.92}, {"member": "CsHg2 (Imma)", "note": "In HSE06 the program warned of a possible lower state, with a gap or unpaired spins, though true metals can get that warning too. None was searched for. For a field along at least one axis, the Hall coefficient's sign depends on the scattering. In r²SCAN its bands' parts of the mean Hall coefficient for equal paths nearly cancel, so unequal scattering could change even its sign.", "r²SCAN": -1.17, "PBEsol": -1.75, "LAK": -2.34, "HSE06": -0.572, "r²SCAN with spin–orbit coupling": -1.43}, {"member": "Cs5Hg19 (I4/m)", "r²SCAN": -27.1, "PBEsol": -27.3, "LAK": -21.4, "HSE06": -31.7, "r²SCAN with spin–orbit coupling": -29.7}], "agreement": {"margin": 0.05, "all methods": {"on_each_member's_sign": {"agree": 3, "disagree": 0}, "on_each_pair's_order": {"agree": 3, "disagree": 0}}, "PBEsol against r²SCAN": {"on_each_member's_sign": {"agree": 3, "disagree": 0}, "on_each_pair's_order": {"agree": 3, "disagree": 0}, "mean_difference": -0.337, "mean_absolute_difference_as_percent_of_the_mean_size": 3.3, "mean_absolute_difference_in_changes_between_members_as_percent_of_their_mean_size": 1.3}, "LAK against r²SCAN": {"on_each_member's_sign": {"agree": 3, "disagree": 0}, "on_each_pair's_order": {"agree": 3, "disagree": 0}, "mean_difference": 1.34, "mean_absolute_difference_as_percent_of_the_mean_size": 24.4, "mean_absolute_difference_in_changes_between_members_as_percent_of_their_mean_size": 23.6}, "HSE06 against r²SCAN": {"on_each_member's_sign": {"agree": 3, "disagree": 0}, "on_each_pair's_order": {"agree": 3, "disagree": 0}, "mean_difference": -0.944, "mean_absolute_difference_as_percent_of_the_mean_size": 21.0, "mean_absolute_difference_in_changes_between_members_as_percent_of_their_mean_size": 19.8}, "r²SCAN with spin–orbit coupling against r²SCAN": {"on_each_member's_sign": {"agree": 3, "disagree": 0}, "on_each_pair's_order": {"agree": 3, "disagree": 0}, "mean_difference": 0.0133, "mean_absolute_difference_as_percent_of_the_mean_size": 19.0, "mean_absolute_difference_in_changes_between_members_as_percent_of_their_mean_size": 18.9}}}, {"quantity": "the mean weak-field Hall coefficient at 295 K, for equal relaxation times, in 1e-10 m³/C", "methods_and_checks": ["Plane-wave PAW DFT, on perfect crystals at zero pressure, some of which may really be disordered, or stable only at another pressure or temperature. The main method is r²SCAN. Every method takes the main one's 0 K lattice. The transport is semiclassical, and the scattering isn't calculated: all states are assumed to have equal times. The mean is a third of the Hall tensor's trace, and is negative for electrons. Our Hall coefficients missed their lab check, which was fixed beforehand for equal paths. In 15 nonmagnetic compounds at room temperature, two of them silicides and none an aluminide, the main method's differed from the measured ones by a median 59%, with one sign wrong, and 5 of 14 elements' signs were wrong too. For equal times the compounds' differed by 57%, with no sign wrong. With the phonons' own scattering they differed by 39%, with no sign wrong, in the 14 that gave a value. Most of the measurements are of films or were read off figures, and three doubtful ones were left out. Other studies of three of our worst misses, which we looked for only afterwards, differ from those used by up to tenfold and lie nearer to ours, so these figures may overstate our errors up to twofold."], "members": [{"member": "CsHg (P-1)", "note": "In HSE06 the program warned of a possible lower state, with a gap or unpaired spins, though true metals can get that warning too. None was searched for. The mean Hall coefficient's sign depends on the scattering: r²SCAN's for equal paths is the opposite of that for equal times, and so may be wrong. In r²SCAN its bands' parts of the mean Hall coefficient for equal paths nearly cancel, so unequal scattering could change even its sign.", "r²SCAN": -2.17, "PBEsol": -1.5, "LAK": -0.934, "HSE06": -3.13, "r²SCAN with spin–orbit coupling": -9.31}, {"member": "CsHg2 (Imma)", "note": "In HSE06 the program warned of a possible lower state, with a gap or unpaired spins, though true metals can get that warning too. None was searched for. For a field along at least one axis, the Hall coefficient's sign depends on the scattering. In r²SCAN its bands' parts of the mean Hall coefficient for equal paths nearly cancel, so unequal scattering could change even its sign.", "r²SCAN": -6.02, "PBEsol": -6.04, "LAK": -6.09, "HSE06": -6.08, "r²SCAN with spin–orbit coupling": -8.45}, {"member": "Cs5Hg19 (I4/m)", "r²SCAN": -28.1, "PBEsol": -28.2, "LAK": -22.7, "HSE06": -33.3, "r²SCAN with spin–orbit coupling": -31.9}], "agreement": {"margin": 0.05, "all methods": {"on_each_member's_sign": {"agree": 3, "disagree": 0}, "on_each_pair's_order": {"agree": 2, "disagree": 1}}, "PBEsol against r²SCAN": {"on_each_member's_sign": {"agree": 3, "disagree": 0}, "on_each_pair's_order": {"agree": 3, "disagree": 0}, "mean_difference": 0.183, "mean_absolute_difference_as_percent_of_the_mean_size": 2.2, "mean_absolute_difference_in_changes_between_members_as_percent_of_their_mean_size": 3.0}, "LAK against r²SCAN": {"on_each_member's_sign": {"agree": 3, "disagree": 0}, "on_each_pair's_order": {"agree": 3, "disagree": 0}, "mean_difference": 2.19, "mean_absolute_difference_as_percent_of_the_mean_size": 18.5, "mean_absolute_difference_in_changes_between_members_as_percent_of_their_mean_size": 21.1}, "HSE06 against r²SCAN": {"on_each_member's_sign": {"agree": 3, "disagree": 0}, "on_each_pair's_order": {"agree": 3, "disagree": 0}, "mean_difference": -2.07, "mean_absolute_difference_as_percent_of_the_mean_size": 17.1, "mean_absolute_difference_in_changes_between_members_as_percent_of_their_mean_size": 19.8}, "r²SCAN with spin–orbit coupling against r²SCAN": {"on_each_member's_sign": {"agree": 3, "disagree": 0}, "on_each_pair's_order": {"agree": 2, "disagree": 1}, "mean_difference": -4.46, "mean_absolute_difference_as_percent_of_the_mean_size": 36.8, "mean_absolute_difference_in_changes_between_members_as_percent_of_their_mean_size": 18.2}}}, {"quantity": "the transverse magnetoresistance at 295 K, in 10 T and for a path of 10 nm, in %", "methods_and_checks": ["Plane-wave PAW DFT, on perfect crystals at zero pressure, some of which may really be disordered, or stable only at another pressure or temperature. The main method is r²SCAN. Every method takes the main one's 0 K lattice. The transport is semiclassical, and the scattering isn't calculated: all states are assumed to have equal paths. It's a mean over three axes at right angles, and has no lab check."], "members": [{"member": "CsHg (P-1)", "note": "In HSE06 the program warned of a possible lower state, with a gap or unpaired spins, though true metals can get that warning too. None was searched for.", "r²SCAN": 2.7, "PBEsol": 2.8, "LAK": 2.7, "HSE06": 3.0, "r²SCAN with spin–orbit coupling": 1.9}, {"member": "CsHg2 (Imma)", "note": "In HSE06 the program warned of a possible lower state, with a gap or unpaired spins, though true metals can get that warning too. None was searched for.", "r²SCAN": 2.5, "PBEsol": 2.7, "LAK": 2.6, "HSE06": 2.5, "r²SCAN with spin–orbit coupling": 1.9}, {"member": "Cs5Hg19 (I4/m)", "r²SCAN": 6.2, "PBEsol": 6.2, "LAK": 6.8, "HSE06": 5.5, "r²SCAN with spin–orbit coupling": 5.0}], "agreement": {"margin": 0.01, "all methods": {"on_each_member's_sign": {"agree": 3, "disagree": 0}, "on_each_pair's_order": {"agree": 2, "disagree": 0, "too_close_to_tell": 1}}, "PBEsol against r²SCAN": {"on_each_member's_sign": {"agree": 3, "disagree": 0}, "on_each_pair's_order": {"agree": 3, "disagree": 0}, "mean_difference": 0.1, "mean_absolute_difference_as_percent_of_the_mean_size": 2.6, "mean_absolute_difference_in_changes_between_members_as_percent_of_their_mean_size": 5.4}, "LAK against r²SCAN": {"on_each_member's_sign": {"agree": 3, "disagree": 0}, "on_each_pair's_order": {"agree": 3, "disagree": 0}, "mean_difference": 0.233, "mean_absolute_difference_as_percent_of_the_mean_size": 6.1, "mean_absolute_difference_in_changes_between_members_as_percent_of_their_mean_size": 16.2}, "HSE06 against r²SCAN": {"on_each_member's_sign": {"agree": 3, "disagree": 0}, "on_each_pair's_order": {"agree": 3, "disagree": 0}, "mean_difference": -0.133, "mean_absolute_difference_as_percent_of_the_mean_size": 8.8, "mean_absolute_difference_in_changes_between_members_as_percent_of_their_mean_size": 27.0}, "r²SCAN with spin–orbit coupling against r²SCAN": {"on_each_member's_sign": {"agree": 3, "disagree": 0}, "on_each_pair's_order": {"agree": 2, "disagree": 0, "too_close_to_tell": 1}, "mean_difference": -0.867, "mean_absolute_difference_as_percent_of_the_mean_size": 22.8, "mean_absolute_difference_in_changes_between_members_as_percent_of_their_mean_size": 16.2}}}]}